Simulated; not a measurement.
{"formula": "BaSr7CoFe7O24", "space_group": "R3m", "property": "orbital make-up of the electronic states", "method": {"name": "r²SCAN+U (U = 2.3 eV on Co and 2.5 eV on Fe), with Löwdin's projections of the states", "program": "our DFT code", "known_error": "In our tests on eleven compounds of Cr to Ni, VASP's U, which acts on other orbitals than our DFT code's, gave the d states 1 to 9 points more of the valence edge, in one made the lowest empty state another band's, and moved the d states' centre up by up to 0.4 eV and the anion's p down by up to 0.6 in the five where those were compared, while another choice of orbitals often changes a share by 10 to 60% of itself."}, "notes": ["Our DFT code projects the states on free atoms' orbitals, made orthogonal by Löwdin's method, and our own script averages over energy, so counts and shares are approximate.", "A shell's centre is the mean energy of the middle 80% of its filled states, over all its element's atoms, and its marks are the means around their 10% and 90% points. Its count includes its share of the bonds, so a formally empty shell has one too.", "What a shell has below the lowest energy that is counted, as in the 2s bands of N, O and F, is left out, so its count can be short.", "Energies are from the Fermi level, and states are counted down to −12 eV, or −17 for Ba 5p. A shell may have gaps between its marks, so its centre is a mean and needn't be a level. Weight in a distant band can pull a mark far out, and the centre too.", "The U lowers the filled states of the shell that it acts on and raises the empty ones, so these figures depend on its size.", "Densities of states are of both spins, and are converged to about 5%, except beside narrow peaks and in dips. Those at the Fermi level are averaged over about 0.1 eV, so beside a steep edge they take in its tail.", "The rest of the states lies in shells that aren't named, such as most elements' outer s, or in no orbital, as between the atoms. Most metals' empty p shells aren't projected on, so their neighbours' counts and shares take in part of that weight.", "The empty d shells of Ba and Sr are projected on for the shares, and not for the counts.", "The d shells of Ba and Sr are wide enough to take in part of the neighbours' states, so their weight at the Fermi level can be too high.", "These states are calculated without spin–orbit coupling, which would split Ba 5p.", "The remaining notes are on the crystal's structure and ground state.", "r²SCAN+U can choose the wrong magnetic order, or give one to a crystal that really has none."], "caution": "The crystal's structure or ground state is in some doubt; see the notes after the results.", "structure": {"cell": {"a": 10.928, "c": 13.354}, "sites": [["Ba", "3a", 0, 0, -0.0012], ["Sr", "3a", 0, 0, 0.5008], ["Sr", "9b", 0.1669, 0.8331, 0.3334], ["Sr", "9b", 0.1665, 0.8335, 0.8329], ["Co", "3a", 0, 0, 0.7489], ["Fe", "3a", 0, 0, 0.251], ["Fe", "9b", 0.1658, 0.8342, 0.5828], ["Fe", "9b", 0.1675, 0.8325, 0.0836], ["O", "9b", 0.0838, 0.9162, 0.6659], ["O", "9b", 0.0846, 0.9154, 0.169], ["O", "9b", 0.2504, 0.7496, 1.0006], ["O", "9b", 0.2475, 0.7525, 0.4973], ["O", "18c", -0.0004, 0.2485, 0.5], ["O", "18c", 0.0793, 0.413, 0.6665]], "relaxed_in": "r²SCAN+U (U = 2.3 eV on Co and 2.5 eV on Fe)", "starting_structure": "a calculated one from the Materials Project"}, "values": {"filled_shells": {"Ba 5p": {"electrons_per_atom": 5.9, "centre_eV": -10.2, "lower_mark_eV": -10.3, "upper_mark_eV": -7.5}, "Co 3d": {"electrons_per_atom": 6.7, "centre_eV": -5.28, "lower_mark_eV": -7.3, "upper_mark_eV": -1.7}, "Fe 3d": {"electrons_per_atom": 5.6, "centre_eV": -6.01, "lower_mark_eV": -7.4, "upper_mark_eV": -2.3}, "O 2p": {"electrons_per_atom": 5.1, "centre_eV": -2.53, "lower_mark_eV": -5.6, "upper_mark_eV": -0.8}}, "states_at_the_fermi_level_per_eV_per_atom": 0.12, "mean_states_per_eV_per_atom_in_ranges_from_the_fermi_level": {"−1.5 to 0 eV": 0.7, "−0.3 to 0 eV": 0.21, "0 to 0.3 eV": 0.11, "0 to 1.5 eV": 0.16}, "shares_at_the_fermi_level_percent": {"O 2p": 77, "Fe 3d": 16, "Co 3d": 2, "the rest": 5}, "states_at_the_fermi_level_per_eV_per_atom_of_its_element": {"Ba 5d": 0.002, "Sr 4d": 0.002, "Co 3d": 0.1, "Fe 3d": 0.11, "O 2p": 0.16}}, "ground_state": {"method": "r²SCAN+U", "program": "our DFT code", "energy_above_hull_meV_per_atom": 23, "magnetic_order": "ferromagnetic"}, "notes_on_the_results": {"notes": ["Within 1.5 eV of the Fermi level the density of states, per eV and atom and averaged over about 0.1 eV, is highest (1.19) at −1.35 eV. It stays above half of that from −2.78 to −0.58 eV, which reaches beyond those 1.5 eV. Within 1.5 eV of the Fermi level it is lowest (0.084) at +0.35 eV.", "The remaining notes are on the crystal's structure and ground state.", "The search of magnetic orders also led to another form, with space group Cm and 11.54 Å³ per atom, which is 3 meV per atom lower.", "The Co and Fe ions lie on a symmetry axis and, by a rough count from the net moment, may have their d level partly filled, and no run started from a Jahn–Teller distortion that alternates from ion to ion. So r²SCAN+U could have missed a gap that needs such a distortion, or an order of the orbitals or charges.", "The electrons with a U may settle in several states, and this is the lowest that a search found in this cell.", "The crystal comes out as a metal with its U, which suits insulators: a U favours moments, and an order of charges or orbitals that would open a gap can be missed."]}, "run_times": {"this_property": ["Our DFT code, r²SCAN+U single point with density of states, 2 runs (40 atoms, 5×5×5 k-mesh, 9×9×9 k-mesh for the density of states, spin-polarised): 9.2 to 12 min each on 16 vCPUs (Intel Xeon).", "Of these, the runs added for the analysis of the shells (methods run: r²SCAN+U) used 3.3 vCPU-hours.", "Of these, the runs added for the analysis of the Fermi level (methods run: r²SCAN+U) used 2.4 vCPU-hours.", "A calculation may also rest on runs that weren't added for it."]}}